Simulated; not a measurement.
{"what": "Modifying a surface, as before an etch: O replaced by 2 Cl, on bare hexagonal La₂O₃(0001)", "coverage": "2 exchanges in the cell, which is 1.7 per nm², or 2/9 for each (1×1) cell of the unreconstructed face", "series": "The coverage changes, through 1, 2, 4, 7 and 9 in the cell.", "method": "Plane-wave PAW DFT in our DFT code, with a smooth cutoff centred on 570 eV, a Γ-centred 2×2 mesh, a dipole correction, and Gaussian smearing of 0.02 eV, extrapolated to zero. Slabs and gases were relaxed in r²SCAN+rVV10. RPBE, rev-vdW-DF2 and HSE06 are single points on the r²SCAN+rVV10 structures and lattice, and of those only rev-vdW-DF2 has dispersion. The cell keeps the untreated lattice, so a modified layer can be strained. Energies have no zero-point, thermal or spin–orbit terms, and none is a barrier. Each slab's energy had a search for lower electronic states, spin-polarised ones included (a lighter one in HSE06). Each gas is the lowest of a few shapes, in each functional's own lowest spin, which needn't be the measured ground state.", "starting_surface": "La₃₆O₅₄, over 120.3 Å². The slab was cut from the bulk crystal, with 2 layers of five planes, of which the lowest is held. Its back is bare and relaxed.", "search": "Basin hopping with short anneals, on the learned potentials PET-MAD-XS and PET-MAD-S (1.6), which have no spin, tried 5,463 structures, with the added atoms on the surface, in its bonds and beneath it. The lowest structures at a neighbouring coverage (after a further search) and with other added elements were also tried here, first on a learned potential. The surface's own atoms could move, but none was added or lost beyond the exchange, which fixes only the net composition. A structure didn't count if a molecule had come off, if two like added atoms had bonded, if one lay among the held atoms, or if it stood over 6 Å above the starting top. DFT calculated 16 of them and relaxed 16, with PET-MAD-S choosing the optimiser's steps. The lowest in this cell needn't be the real surface's form, nor one that it can reach.", "known_errors": "This surface's values haven't been checked against measurements. On elemental metals, r²SCAN+rVV10 overbound 14 measured adatoms by a mean 12% of their bonds (0.41 eV), and RPBE erred by 5%. Against nine measured enthalpies of reactions among main-group gases, the bare electronic energies were off by a mean 2% (0.16 eV) in r²SCAN+rVV10, 8% in RPBE, 5% in rev-vdW-DF2 and 2% in HSE06. Against four of tungsten's fluorides, which also lack spin–orbit coupling, r²SCAN+rVV10 overbound by a mean 7% (0.9 eV). Removal energies haven't been checked against measurements, and aren't etch rates. They can jump by several eV between coverages, with how well the hole heals. Of about 1,600 whose remaining atoms another calculation also reached, a fifth were over 10% lower with the rest in its lowest known form. RPBE's removal energies can be far below the others'. In one test each on Si, TiN and HfO₂, relaxing the slabs in RPBE at its own volume raised them by 1, 5 and 19% (up to 0.65 eV), which closed under a fifth of that difference. A second search, twice as hard and from another seed, ended over 0.05 eV a cell above or below the first in 3 of 78 plain overlayers, and in 33 of 76 rebuilt layers. Those 33 differed by a median 3% of the mean reaction energy (0.04 eV), and four by over 10%. On the same structures and one k-point, VASP differed from our DFT code by a mean 0.7% in both 173 reaction energies (0.01 eV) and 100 removal energies (0.03 eV).", "lowest_structure_in_r²SCAN+rVV10": "The added atoms lie on the surface, and break none of its back bonds. New bonds among the surface's own atoms: 3 La–O.", "reaction_energies_eV (negative is downhill)": [{"reaction": "O(surface) + 2 HCl(g) → 2 Cl(surface) + H₂O(g)", "mean_from_the_starting_surface": {"r²SCAN+rVV10": -2.71, "RPBE": -1.8, "rev-vdW-DF2": -2.36, "HSE06": -2.53}, "methods_on_its_sign": "they agree", "mean_from_1_to_2_in_the_cell": {"r²SCAN+rVV10": -2.73, "RPBE": -1.84, "rev-vdW-DF2": -2.4, "HSE06": -2.53}}, {"reaction": "O(surface) + Cl₂(g) → 2 Cl(surface) + 1/2 O₂(g)", "mean_from_the_starting_surface": {"r²SCAN+rVV10": -2.14, "RPBE": -1.25, "rev-vdW-DF2": -1.66, "HSE06": -1.87}, "methods_on_its_sign": "they agree"}], "taking_off_an_atom": {"about": "The energy to take one atom of the surface into the gas, alone or with ligands from within 5 Å. PET-MAD-S ranked up to 12 unlike atoms that have enough within that reach, mostly with only their own and the nearest others, and DFT relaxed what the easiest of those left behind. That had no further search, so each value is an upper bound on its reaction's energy in this cell. A lone atom was taken from a modified site. Bonds and moves are net changes, since a like atom can drop into the hole. Only these products were tried.", "from_this_surface": [{"leaves_as": "LaCl₃(g)", "its_unpaired_electrons_in_r²SCAN+rVV10": 0, "energy_eV": {"r²SCAN+rVV10": 7.35, "RPBE": 4.24, "rev-vdW-DF2": 6.68, "HSE06": 5.9}, "methods_on_the_sign": "they agree", "bonds_cut": {"La–O": 5, "La–Cl": 8}, "net_bonds_gained_by_the_rest": {"La–Cl": -1}, "its_ligands": "It had 1 of its 3 ligands, and took 2 from other atoms.", "atoms_tried": 4, "largest_move_of_the_rest_Å": 2.16}]}, "the_modified_layer": {"about": "All in r²SCAN+rVV10, as means over each group. For the surface's own atoms, two numbers are the values before and after the modification. Bonds are judged by distance. A back bond joins two of the starting surface's atoms, other than H and terminal groups, and counts as broken once it's 25% longer or another atom has gone into it. ICOHP (more negative for a stronger covalent bond, and not a bond energy) and the bond order ICOBI come from our DFT code's own, still provisional projection, and compare only between bonds of the same elements. Bader's charges are left out where their basins are in doubt. Löwdin's depend on the projection, and show only trends.", "added_atoms": [{"atoms": "3 Cl, bonded to 3 La", "height_over_those_Å": 1.82, "Bader_charge_e": -0.77, "Löwdin_charge_e": -0.33, "Cl–La": {"length_Å": 2.979, "range_Å": [2.89, 3.07], "ICOHP_eV": -2.33, "ICOBI": 0.35}}, {"atoms": "1 Cl, bonded to 3 La", "height_over_those_Å": 2.0, "Bader_charge_e": -0.75, "Löwdin_charge_e": -0.33, "Cl–La": {"length_Å": 2.996, "range_Å": [2.87, 3.1], "ICOHP_eV": -2.23, "ICOBI": 0.36}}], "lowest_and_highest_added_atom_over_the_starting_top_Å": [1.05, 1.56], "mean_distance_to_the_nearest_like_added_atom_Å": {"Cl": 4.47}, "the_surface's_atoms": [{"atoms": "6 La, bonded to 1 Cl of the added atoms", "rise_Å": -0.02, "Bader_charge_e": [2.09, 2.07], "change_of_Löwdin_charge_e": -0.07, "back_bonds_an_atom": {"before": 6.0, "kept": 5.3, "lost_in_the_exchange": 0.7}, "kept_back_bonds": {"to": "O", "length_Å": [2.558, 2.516], "ICOHP_eV": [-3.08, -3.41], "ICOBI": [0.474, 0.507]}}, {"atoms": "3 La, bonded to 2 Cl of the added atoms", "rise_Å": 0.13, "Bader_charge_e": [2.09, 2.09], "change_of_Löwdin_charge_e": -0.07, "back_bonds_an_atom": {"before": 6.0, "kept": 5.3, "lost_in_the_exchange": 0.7}, "kept_back_bonds": {"to": "O", "length_Å": [2.558, 2.576], "ICOHP_eV": [-3.08, -3.08], "ICOBI": [0.474, 0.456]}}], "broken_back_bonds_in_the_cell": 0}, "levels_eV": {"about": "The edges are the highest filled and lowest empty levels on the mesh, from the vacuum over the top face. The whole slab's are often states of its untreated back, so the upper half's take only levels with a third or more of their weight above about the starting slab's middle, and can jump by 1 eV or more as a level crosses that share. They are a thin slab's, which may be surface states, and aren't the bulk's ionisation energy or electron affinity.", "edges": {"r²SCAN+rVV10": {"before": {"whole_slab": [-5.77, -1.34], "upper_half": [-5.77, -1.35]}, "after": {"whole_slab": [-6.73, -2.73], "upper_half": [-6.73, -2.73]}}, "HSE06": {"before": {"whole_slab": [-6.39, -1.05], "upper_half": [-6.39, -1.05]}, "after": {"whole_slab": [-7.37, -2.31], "upper_half": [-7.37, -2.31]}}}, "rise_of_the_vacuum_level_over_the_held_atoms'_potential": {"r²SCAN+rVV10": 1.24, "RPBE": 1.24, "rev-vdW-DF2": 1.16, "HSE06": 1.25}}, "other_structures": {"others_that_r²SCAN+rVV10_relaxed_to_within_0.01_to_0.2_eV_a_cell": 3, "some_with_other_sites_or_bonds (which needn't be the next lowest)": [{"r²SCAN+rVV10_energy_above_this_one_eV_a_cell": 0.1, "added_atoms": "4 Cl bonded to 3 La. Broken bonds of the surface's own: 1. New ones: 3."}]}, "structure": {"about": "Relaxed in r²SCAN+rVV10, in Cartesian Å, and without its 54 deepest atoms.", "cell": [[11.786, 0.0, 0.0], [-5.893, 10.207, 0.0], [0.0, 0.0, 30.0]], "added": ["Cl 2.12 3.22 13.83", "Cl 4.41 0.09 13.77", "Cl -1.87 5.66 13.42", "Cl 3.83 9.05 13.33"], "others": ["O 7.87 2.30 12.45", "O -4.01 9.01 12.42", "O 5.87 5.62 12.34", "O 2.01 5.86 12.28", "La 2.12 1.05 11.91", "La 3.89 4.59 11.80", "La -2.02 8.13 11.74", "La 0.26 4.48 11.74", "La 7.77 4.48 11.70", "La 6.00 7.84 11.67", "La 6.03 1.17 11.66", "La 9.78 1.28 11.65", "O 0.08 2.16 11.56", "La 1.97 7.84 11.38", "O 4.05 2.30 11.37", "O 0.07 9.07 11.33", "O -3.83 6.79 10.38", "O 8.24 0.20 10.28", "O 3.96 6.87 10.27", "O -0.07 6.43 10.26", "O 9.64 3.51 10.26", "O 5.74 9.81 10.22", "O -2.32 9.97 10.20", "O 6.24 3.53 10.16", "O 1.95 3.74 10.11", "La 3.87 2.30 8.82", "La 0.02 2.30 8.76", "La -0.11 9.07 8.73", "La -1.95 5.64 8.71", "La -3.97 9.07 8.69", "La 3.98 9.10 8.68", "La 7.89 2.31 8.67", "La 5.91 5.63 8.66", "La 1.94 5.62 8.65"]}, "run_times": ["r²SCAN+rVV10 relaxation of the starting surface in our DFT code, with other functionals' single points (90 atoms): 2,592 s on 16 vCPUs (Intel Xeon).", "r²SCAN+rVV10 relaxations of a gas in our DFT code, with other functionals' single points, 5 runs (2 to 4 atoms): 93 to 800 s each on 8 vCPUs (AMD EPYC, Intel Xeon).", "relaxations with the treatment undone, on the learned potential PET-MAD-S (1.6): 94 s on 16 vCPUs (AMD EPYC).", "HSE06 single points in our DFT code, from r²SCAN+rVV10's states, 2 runs (90 to 92 atoms): 48 to 68 s each on one H100.", "basin hopping on the learned potentials PET-MAD-XS and PET-MAD-S (1.6), 3 runs (92 atoms): 824 to 947 s each on 16 vCPUs (AMD EPYC, Intel Xeon).", "r²SCAN+rVV10 relaxations of a coverage's candidates in our DFT code, with other functionals' single points (92 atoms): 4,595 s on 16 vCPUs (AMD EPYC).", "relaxations with a learned potential, and not DFT, 2 runs (92 atoms): 1 to 2 s each on one shared H100.", "r²SCAN+rVV10 relaxations of the surfaces that products leave behind, in our DFT code, with other functionals' single points (88 atoms): 1,362 s on 16 vCPUs (Intel Xeon)."]}